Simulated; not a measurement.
{"formula": "PrGa6", "space_group": "P4/nbm", "property": "plasma frequency and Fermi velocity", "method": {"name": "r²SCAN", "program": "Our DFT code and BoltzTraP2 26.3.1", "known_error": "In our tests on 28 metals, its plasma frequencies missed the measured ones by 13% in the median and were mostly too high, most of all in the magnets Fe and FeSn, at 1.7 and 2.6 times the measured."}, "notes": ["BoltzTraP2 interpolated the bands from 3208 irreducible k-points. The sums over the Fermi surface are at 300 K, without spin–orbit coupling. The plasma frequency is Drude's, unscreened. All electrons are taken to have one mean free path λ, which isn't calculated. Correlations that make electrons heavier are left out.", "The remaining notes are on the crystal's structure and ground state.", "Pr is calculated as trivalent, with its 4f electrons held in the core, so their moment and levels are left out. Its PAW file is pslibrary's, regenerated with an added f projector that was set by agreement with VASP."], "structure": {"origin_choice": 2, "cell": {"a": 6.043, "c": 7.62}, "sites": [["Pr", "2c", 0.75, 0.25, 0], ["Ga", "4g", 0.25, 0.25, 0.1612], ["Ga", "8m", 0.0381, 0.9619, 0.3447]], "relaxed_in": "r²SCAN", "starting_structure": "a calculated one from the Materials Project"}, "values": {"plasma_frequency_eV": 4.1, "rms_fermi_velocity_1e5_m_per_s": 9.9, "resistivity_times_mean_free_path_1e-16_ohm_m2": 30.5, "lowest_plasma_frequency_eV": 2.5, "highest_plasma_frequency_eV": 4.7, "resistivity_times_mean_free_path_along_best_axis_1e-16_ohm_m2": 23.9, "resistivity_times_mean_free_path_along_worst_axis_1e-16_ohm_m2": 68.5}, "ground_state": {"method": "r²SCAN", "program": "our DFT code", "energy_above_hull_meV_per_atom": 0, "magnetic_order_without_4f_moments": "none"}, "notes_on_the_results": {"notes": ["The plasma frequency is 4.70 eV in the ab plane and 2.50 along c, with a root mean square of 4.10. On their own k-mesh, these sums have 0.13 states per eV and atom at the Fermi level.", "The resistivity times λ is 23.9 × 10⁻¹⁶ Ω m² in the ab plane and 68.5 along c, with a harmonic mean of 30.5."]}, "run_times": {"this_property": ["Our DFT code, r²SCAN single point with band energies, 12 runs (14 atoms, 245 k-points): from 11 s (bands at 39 k-points) to 1.9 min (bands at 1,224 k-points) on 16 vCPUs (AMD EPYC), summing to 7.8 min.", "BoltzTraP2, band interpolation and Boltzmann transport, 5 runs (14 atoms, 10 bands): from 12 s (39 irreducible k-points) to 27 s (1,224 irreducible k-points) on 4 vCPUs (AMD EPYC), summing to 83 s.", "BoltzTraP2, band interpolation and Boltzmann transport (14 atoms, 10 bands, 3,208 irreducible k-points): 51 s on 32 vCPUs (Intel Xeon).", "Together these used 2.6 vCPU-hours."]}}